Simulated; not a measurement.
{"formula": "NaCo(SO4)F·2H2O", "space_group": "P2_1/m", "property": "magnetic ordering temperature, exchange couplings and magnons", "method": {"name": "r²SCAN+U (U = 2.3 eV on Co) fit to collinear orders' energies, with a classical Monte Carlo", "program": "The DFT code and UppASD 6.0.2", "known_error": "On oxides and fluorides with a U it was mostly too low, and came within a quarter of the measured ordering temperature for 7 of 9 in our first test but only 1 of 11 in a second, where it gave 0.1 to 2 times the measured one, and it was far too high for a ferromagnetic iodide."}, "notes": ["The couplings are from the energies of collinear orders, with the relaxed crystal held. 15 runs were made, in cells of up to 56 atoms. The k-meshes have 16 to 40 points.", "The Curie–Weiss temperature is much rougher than an ordering temperature, and can have the wrong sign where couplings compete.", "A coupling's neighbours are the number of such pairs that an atom of its first site has, on average.", "With the same couplings, quantum spins S would have mean-field and Curie–Weiss temperatures (S + 1)/S times as large as these classical ones.", "With a U the couplings and magnons may still be too strong. Classical spins order too low, which can hide that in the temperature.", "The remaining notes are on the crystal's structure and ground state.", "In our tests on oxides, the gap in r²SCAN with a U missed measured ones by 0.5 eV on average, and was about as often too wide as too narrow.", "r²SCAN+U can choose the wrong magnetic order, or give one to a crystal that really has none."], "caution": "Some of these results are doubtful; see the notes after them.", "values": {"neel_temperature_K": null, "mean_field_temperature_K": 47, "curie_weiss_temperature_K": -47, "model_keeps_the_order": true, "magnon_bandwidth_meV": 8.1, "fastest_magnon_speed_km_per_s": 4.5, "mean_spins_with_what_they_induce_μB": {"Co": 3.0}, "chief_couplings": [{"pair": "Co–Co", "distance_Å": 3.64, "neighbours": 2, "spins": "opposed", "J_meV": -6.03}, {"pair": "Co–Co", "distance_Å": 7.15, "neighbours": 2, "spins": "opposed", "J_meV": -0.04}]}, "structure": {"cell": {"a": 5.695, "b": 7.279, "c": 7.184, "beta": 113.67}, "sites": [["Na", "2e", 0.3763, 0.25, 0.805], ["Co", "2a", 0, 0, 0], ["H", "4f", 0.2974, 0.5904, 0.3777], ["H", "4f", 0.4244, 0.0715, 0.3065], ["S", "2e", 0.8522, 0.25, 0.3058], ["O", "2e", 0.1159, 0.25, 0.4557], ["O", "2e", 0.6688, 0.25, 0.4093], ["O", "4f", 0.2067, 0.5838, 0.8266], ["O", "4f", 0.3319, 0.5449, 0.2634], ["F", "2e", 0.1423, 0.25, 0.9887]], "relaxed_in": "r²SCAN+U (U = 2.3 eV on Co)", "starting_structure": "a measured one, of the deuterated compound, from the Crystallography Open Database"}, "ground_state": {"method": "r²SCAN+U", "program": "dft", "energy_above_hull_meV_per_atom": 0, "magnetic_order": "antiferromagnetic"}, "notes_on_the_results": {"notes": ["They are fitted to E = −Σ J e·e over pairs of unit vectors, so a positive J favours parallel spins. There are 6 couplings, out to 7.3 Å, which take in those of longer bonds. Of the couplings, 4 are too small to tell from none, and taken as none. The fit misses the energies by 0.03 meV per spin, where those energies span 12 meV per spin.", "All of one atom's couplings add up to: Co +12.1 meV. In such a sum each counts as positive where it favours this order. In the model, parallel spins lie 12 meV per spin above this order, with the structure held.", "In the model this order is stable against every small turn, so no spiral, canting or other order lies lower.", "In a classical Monte Carlo (UppASD) it orders at 3.8 K, against 47 K in mean field. Its couplings of over a twentieth of the strongest join the spins only into chains. The Monte Carlo's figure then rests on what little holds the order together, and on the shape of the sample that was simulated, so it isn't given as a value. Whether and where the real crystal orders would also depend on quantum fluctuations and on the anisotropy, which is left out.", "The magnons are from linear spin-wave theory without anisotropy. The long waves' speed in the slowest direction couldn't be settled."]}, "run_times": {"this_property": ["r²SCAN+U single point, 15 runs (spin-polarised): from 9 s (28 atoms, 40 k-points) to 29 s (56 atoms, 24 k-points) on 16 vCPUs, summing to 4.8 min.", "UppASD, classical Heisenberg Monte Carlo temperature scan with the model's ground state and spin waves (4 spins and 8 couplings per cell, supercells of some thousands of spins): 30 s on 16 vCPUs (AMD EPYC).", "Together these used 85 vCPU-minutes."]}}